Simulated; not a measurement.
{"formula": "MgV4O9", "space_group": "P4/n", "property": "electronic permittivity and Born charges", "method": {"name": "HSE06 perturbation theory, with the ions held, on the structure from r²SCAN+U (U = 1 eV on V), in its magnetic order", "program": "dft", "known_error": "In our tests of HSE06 on 15 magnetic insulators, beside four in which it gave no value or didn't finish, the electronic permittivity was typically 6% from the measured one, and no crystal's mean error was much over 10%, except in two compounds of Eu, whose values were 20 and 51% too high."}, "notes": ["The indices and the reflectance, at normal incidence, hold well below the gap and above the vibrations, and the polarisability is by Clausius and Mossotti's relation. A single permittivity is a mean over directions, and the single index and the reflectance follow from the mean electronic permittivity. The principal indices are listed lowest first, and the birefringence is their spread.", "Tensors have x along a and y in the plane of a and b, and a Born tensor is that of the atom at its site's listed position, with a row for each direction of the field. An element's sites are numbered in the structure's order.", "The structure's stability wasn't tested in HSE06.", "The remaining notes are on the crystal's structure and ground state.", "r²SCAN+U can choose the wrong magnetic order, or give one to a crystal that really has none.", "A U can give moments to a compound with one d electron that really has none, as it does the metal SrVO₃, and VO₂, whose ions really pair."], "structure": {"origin_choice": 2, "cell": {"a": 8.165, "c": 4.821}, "sites": [["Mg", "2c", 0.25, 0.25, 0.317], ["V", "8g", 0.0338, 0.6584, 0.1401], ["O", "2a", 0.25, 0.75, 0], ["O", "8g", 0.0138, 0.3164, 0.5376], ["O", "8g", 0.0472, 0.1455, 0.0426]], "relaxed_in": "r²SCAN+U (U = 1 eV on V)", "starting_structure": "a calculated one from the Alexandria database"}, "values": {"electronic_permittivity": 3.84, "refractive_index": 1.96, "principal_refractive_indices": [1.95, 1.95, 1.982], "birefringence": 0.032, "reflectance_below_the_gap": 0.105, "electronic_polarisability_Å3_per_formula_unit": 18.7, "electronic_permittivity_tensor": [[3.8, 0, 0], [0, 3.8, 0], [0, 0, 3.93]], "born_charges_e": [{"site": "Mg", "mean": 2.67, "tensor": [[2.56, 0.03, 0], [-0.03, 2.56, 0], [0, 0, 2.9]]}, {"site": "V", "mean": 3.47, "tensor": [[3.2, 0.1, -0.33], [0.1, 3.73, 0.2], [-0.09, 0.13, 3.48]]}, {"site": "O1", "mean": -2.11, "tensor": [[-2.68, -0.08, 0], [0.08, -2.68, 0], [0, 0, -0.97]]}, {"site": "O2", "mean": -1.49, "tensor": [[-1.01, 0.06, 0.52], [0.1, -0.88, -0.33], [0.35, -0.18, -2.58]]}, {"site": "O3", "mean": -2.12, "tensor": [[-2.23, 0.37, 0.37], [0.31, -2.74, 0.18], [0.21, 0.05, -1.38]]}]}, "ground_state": {"method": "r²SCAN+U", "program": "dft", "energy_above_hull_meV_per_atom": 57, "magnetic_order": "antiferromagnetic"}, "run_times": {"this_property": ["HSE06 single point (28 atoms, 16 k-points, spin-polarised): 2.9 min on 16 vCPUs (AMD EPYC).", "HSE06 DFPT permittivity and Born charges with their ground state (28 atoms, 16 k-points, spin-polarised): 13 min on 32 vCPUs (AMD EPYC).", "Together these used 7.7 vCPU-hours."]}}